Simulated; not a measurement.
{"formula": "Sc6ZrIn", "space_group": "P4/mmm", "property": "a calculation that gave no result", "of": {"calculation": "magnetocrystalline anisotropy", "settings": {"functional": "r2SCAN", "self-consistent": false}}, "method": {"name": "magnetocrystalline anisotropy, for the crystal as relaxed in r²SCAN", "program": "dft"}, "caution": "The crystal's structure or ground state is in some doubt; see the notes after the results.", "structure": {"cell": {"a": 4.592, "c": 9.037}, "sites": [["Sc", "1a", 0, 0, 0], ["Sc", "1b", 0, 0, 0.5], ["Sc", "4i", 0, 0.5, 0.2498], ["Zr", "1c", 0.5, 0.5, 0], ["In", "1d", 0.5, 0.5, 0.5]], "relaxed_in": "r²SCAN", "starting_structure": "a calculated one from the Alexandria database"}, "ground_state": {"method": "r²SCAN", "program": "dft", "energy_above_hull_meV_per_atom": 52, "magnetic_order": "antiferromagnetic", "kind_of_order_is_decided_in_this_method": false}, "notes_on_the_results": {"notes": ["The anisotropy is not settled, since the spins' response to spin–orbit coupling could not be solved.", "The remaining notes are on the crystal's structure and ground state.", "The magnetic order is undecided, since the lowest states are too close to rank with confidence. DFT often gives a metal weak moments that the real one lacks, so this one's may not be real."]}, "run_times": {"this_calculation": ["r²SCAN single point with force-theorem magnetic anisotropy, stopped by an error (16 atoms, 98 k-points, spin-polarised): 95 s on 16 vCPUs (AMD EPYC)."]}}